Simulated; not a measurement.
{"formula": "InAs", "space_group": "P6_3mc", "property": "point defect", "of": {"defect": "interstitial H"}, "method": {"name": "HSE06 supercell at one k-point, with the atoms held where r²SCAN+rVV10 left them after a search in PBEsol, and corrected for its size", "program": "VASP 6.6.1, with our DFT code for the band gap and the permittivities, and pydefect 0.10.1 for the correction", "known_error": "Hydrogen's levels were 0.09 eV from measured ones on average in eight semiconductors."}, "notes": ["Charges from +1 to −1 were calculated, in a supercell of 48 atoms whose images lie 11.1 Å apart. There, at one mean-value k-point, away from Γ, VASP relaxed twelve defect structures with PBEsol, and then, with r²SCAN+rVV10, the best at each charge that the defect held. A relaxation stops, often at its first step in the second functional, once it is predicted to gain under 4 meV more in the first or 8 meV in the second, and that gain is counted. One that runs out of steps may have up to 50 meV left. The size correction (after Kumagai and Oba) uses a static permittivity of 13.1 to 14.5 by axis, from our DFT code's perturbation theory with r²SCAN. That functional gives this crystal a direct gap of only 0.21 eV, so the permittivity is a rough one, from a coarse k-mesh that avoids the points of high symmetry.", "A shallow level's depth isn't the hybrid's own, since the model takes its mass and permittivity from the study in r²SCAN."], "caution": "Some of these results are doubtful; see the notes after them.", "values": {"host_band_gap_eV": 0.47, "stable_charges": [1, 0], "transition_levels": [{"charges": "+1/0", "above_valence_band_eV": 0.47, "below_conduction_band_eV": 0.0, "kind": "shallow donor"}]}, "structure": {"cell": {"a": 4.291, "c": 7.054}, "sites": [["In", "2b", "1/3", "2/3", 0], ["As", "2b", "1/3", "2/3", 0.3743]], "relaxed_in": "r²SCAN+rVV10", "starting_structure": "a calculated one from the Open Quantum Materials Database"}, "ground_state": {"method": "r²SCAN+rVV10", "program": "our DFT code", "energy_above_hull_meV_per_atom": 7, "magnetic_order": "none"}, "notes_on_the_results": {"notes": ["VASP then ran HSE06 on two of the defect's structures and on the perfect cell, with the atoms held. Those are the states that were stable in r²SCAN or might become so, and the hybrid hasn't tested any other charge. The valence-band top is the perfect cell's highest level, moved by r²SCAN's step from its k-point to the true top, and the gap of 0.5 eV is HSE06's by our DFT code.", "As the Fermi level rises through the gap, the defect's charge goes from +1 to 0. (+1/0) is shallow: no deeper state of its electron was found, and a hydrogen-like model with a calculated band mass of 0.049 free-electron masses binds it by under 0.01 eV. No negative state was found to be stable in the gap.", "Counting from the valence-band top, the study from r²SCAN+rVV10's energies, in the same gap, has (+1/0) shallow, under 0.01 eV from the conduction-band bottom by a hydrogen-like model.", "At a charge of +1, it has 1 As at 1.55 Å.", "With so narrow a gap in r²SCAN the bands are far from parabolic, so the band mass is rough, and so is a shallow level's depth. Only the nearest neighbours are listed, so longer bonds may be left out.", "The remaining notes are on the crystal's structure and ground state.", "The crystal lies 7 meV per atom above another structure of this formula, a measured one (COD 1537448) in space group F-43m.", "In r²SCAN+rVV10, a gap as narrow as this crystal's is often half the real one, or less."]}, "run_times": {"this_property": ["Our DFT code, r²SCAN single point, 2 runs (4 atoms): 6 s (108 k-points) and 10 s (486 k-points) on 4 vCPUs (Intel Xeon).", "Our DFT code, r²SCAN single point with band energies, 3 runs (4 atoms): from 6 s (245 k-points, bands at 3 k-points) to 14 s (245 k-points, bands at 112 k-points) on 4 vCPUs, summing to 28 s.", "Our DFT code, HSE06 single point (4 atoms, 196 k-points): 16 s on 16 vCPUs (AMD EPYC).", "Our DFT code, HSE06 single point with band energies (4 atoms, 196 k-points, bands at 3 k-points): 43 s on 16 vCPUs (AMD EPYC).", "Our DFT code, r²SCAN DFPT permittivity and Born charges with their ground state (4 atoms, 75 k-points): 95 s on 4 vCPUs (AMD EPYC).", "Our DFT code, r²SCAN DFPT Γ-point phonons with their ground state (4 atoms, 75 k-points): 3.8 min on 4 vCPUs (AMD EPYC).", "pydefect, finite-size charge corrections, 13 runs: 2 s each on 4 vCPUs, summing to 26 s.", "Its runs, timed or not, include those on the perfect crystal, and the semilocal search for the defect's structures."]}}